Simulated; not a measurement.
{"formula": "Ta4Rh5Sb5", "space_group": "I-4", "property": "surface energy and band edges", "of": {"face": "(1 1 0)", "terminations": ["half a plane of Sb, with Rh at 0.73 Å beneath it as cut", "half a plane of Sb, with Rh at 0.72 Å beneath it as cut"]}, "method": {"name": "r²SCAN on a slab, with HSE06 for the band edges that are marked so", "program": "dft", "known_error": "In our tests on ten faces, ionisation energies were on average 0.4 eV off in HSE06 and 0.8 in r²SCAN, and up to 1.1 and 1.7 too low (MgO), and seven faces' affinities 0.3 and 0.4 eV off on average, and up to 0.9 and 1.2; the surface energy is untested."}, "notes": ["The band edges given are the crystal's own.", "The surface stress is rough: in our test on one face of a metal, it went from 0.8 to 1.9 N/m with the mesh and the thickness.", "The cut leaves half of one plane on each side, and a face that ends in a whole plane can have very different values.", "The cut breaks 9.5 Rh–Sb (2.65 to 2.71 Å), 9.5 Ta–Sb (3.06 to 3.13 Å) and 4.7 Ta–Rh (2.60 Å) bonds per nm², for the two new faces together.", "The slab's two sides differ, so its energy and stress are their means, and any pair of numbers is in the order of the terminations.", "The slab is bare and stoichiometric. A learned potential (PET-OMat) chose its cut and starting positions, from which r²SCAN relaxed it, with its middle held. A reconstruction may have been missed.", "The values leave out spin–orbit coupling."], "caution": "Some of these results are doubtful; see the notes after them.", "structure": {"cell": {"a": 9.673, "c": 6.176}, "sites": [["Ta", "8g", 0.0981, 0.1995, 0.2538], ["Rh", "2a", 0, 0, 0], ["Rh", "8g", 0.1082, 0.7142, 0.4778], ["Sb", "2c", 0, 0.5, 0.25], ["Sb", "8g", 0.0898, 0.2154, 0.7573]], "relaxed_in": "r²SCAN", "starting_structure": "a calculated one from the Open Quantum Materials Database", "slab": {"atoms": 84, "thickness_A": 20.5, "surface_cell": {"a": 7.5, "b": 11.52, "gamma": 77.9}}}, "values": {"mean_surface_energy_J_per_m2": 1.6, "ionisation_energy_eV": [4.87, 4.82], "electron_affinity_eV": [3.7, 3.65], "ionisation_energy_hse06_eV": [5.02, 4.96], "electron_affinity_hse06_eV": [3.44, 3.37], "work_function_eV": [4.45, 4.39], "mean_tensile_surface_stress_averaged_over_directions_N_per_m": 1.6, "outer_atoms_move_out_from_slab_middle_A": [{"Sb": -0.15}, {"Sb": -0.14}]}, "ground_state": {"method": "r²SCAN", "program": "dft", "energy_above_hull_meV_per_atom": 0, "magnetic_order": "none"}, "notes_on_the_results": {"notes": ["The slab has next to no gap, because its faces have states of their own or charge passes between them. Moments or a larger reconstruction could open a gap and lower the energy.", "The band edges in HSE06 rest on its gap for the crystal, of 1.58 eV. In our tests on eight semiconductors of Ru or Ir, HSE06's gaps were 0.3 eV wider than measured on average, and r²SCAN's were the nearer in six.", "HSE06 was run on a mesh that is coarse for a slab with no gap, so its band edges are less sure.", "The final run, on a finer mesh than the relaxation's, leaves forces of up to 0.13 eV/Å, so the moves are rough.", "Another cut of this face gives 1.62 J/m², as the mean of its two sides.", "Another cut of this face gives 1.62 J/m².", "The remaining notes are on the crystal's structure and ground state.", "Without spin–orbit coupling, a narrow gap in r²SCAN of a compound of Sb, Te, Hg or Tl can be too wide as well as too narrow."]}, "run_times": {"this_property": ["The learned potential PET-OMat, first guess at the structure, which DFT may not use (14 atoms): 8 s on 4 vCPUs (AMD EPYC).", "The learned potential PET-OMat, screening and relaxations of candidate slabs, 3 runs (at most 128 atoms): from 43 s (1 face) to 5.6 min (15 faces) on 16 vCPUs, summing to 7.2 min.", "r²SCAN single point, 31 runs: from 19 s (28 atoms, 24 k-points) to 18 min (112 atoms, 32 k-points, cell with vacuum) on 16 vCPUs, summing to 1.8 h.", "r²SCAN single point, 2 runs (14 atoms): 27 s (48 k-points) and 38 s (72 k-points) on 4 vCPUs (Intel Xeon).", "r²SCAN relaxation in a fixed cell, 16 runs (cell with vacuum): from 38 s (70 atoms, 3 k-points, 6 steps) to 21 min (112 atoms, 15 k-points, 5 steps) on 16 vCPUs, summing to 75 min.", "HSE06 single point with band energies (14 atoms, 81 k-points, bands at 5 k-points): 2.7 min on 16 vCPUs (Intel Xeon).", "r²SCAN single point with band energies, 2 runs (14 atoms, bands at 1 k-point): 13 s (45 k-points) and 18 s (81 k-points) on 4 vCPUs (Intel Xeon).", "r²SCAN single point with band energies, 2 runs (84 atoms, cell with vacuum): 8.5 min (15 k-points, bands at 14 k-points) and 9.4 min (12 k-points, bands at 17 k-points) on 16 vCPUs (Intel Xeon).", "HSE06 single point, 6 runs (cell with vacuum): from 4.2 min (56 atoms, 6 k-points) to 31 min (70 atoms, 6 k-points) on 16 vCPUs, summing to 81 min.", "Together these used 78 vCPU-hours.", "These runs were for 6 cuts of its faces together."]}}